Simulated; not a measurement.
{"formula": "Mg4Hf", "space_group": "I4/mmm", "property": "optical response and colour of a metal", "method": {"name": "r²SCAN", "program": "dft", "known_error": "In our tests on 21 metals, its reflectance near 633 nm missed the measured one by 4 percentage points in the median, but by 19 to 28 in copper, TiN and AuAl₂, and in an earlier test by 38 in VN."}, "notes": ["The spectrum is that of independent particles, without local fields or spin–orbit coupling. The free electrons' damping isn't calculated, but taken as 0.1 eV. The transitions between bands are smeared by 0.1 eV, and their lifetimes, which would smooth peaks and dips, are left out.", "A reflectance is a flat surface's at normal incidence, and the colour is that of its mirror reflection in daylight. They and ε are means over polarisations. The film is free-standing and has that mean ε, and the sunlight is AM1.5G. The sphere is far smaller than the wavelength, and a value for a range is a mean over photon energy. The dip is the lowest clear local minimum from 390 to 750 nm, and its place is only rough.", "The lowest plasmon is taken as the first energy at which ε₁ rises through zero with an ε₂ under 2, or under 5 if that zero is sharp. The strongest peak of energy loss can lie far higher. Over 8 eV ε₁ often grazes zero, so the plasmon can be many eV wide, and another zero could have counted. Its energy hasn't been tested against measurement."], "values": {"unscreened_plasma_energy_of_free_electrons_eV": 4.99, "least_unscreened_plasma_energy_over_polarisations_eV": 3.5, "polarisation_of_plasmon_and_onset": "across c", "lowest_plasmon_eV": 12.46, "interband_onset_eV": null, "reflectance_percent": {"450 nm": 77, "550 nm": 77, "633 nm": 66, "650 nm": 67}, "permittivity_at_633_nm": {"ε1": -11, "ε2": 27}, "dip_in_reflectance": {"wavelength_nm": 630, "reflectance_percent": 66}, "interband_ε2": {"0.5 eV": 44, "0.75 eV": 38, "1 eV": 53, "1.25 eV": 57, "1.5 eV": 46, "2 eV": 29, "3 eV": 7.5, "5 eV": 2.3}, "plasmonic_quality_−ε1/ε2_at_633_nm": 0.38, "colour_CIELAB": {"L*": 89, "a*": -6, "b*": -2, "C*": 6}, "sunlight_absorbed_by_an_opaque_piece_percent": 27, "daylight_through_a_10_nm_film_percent": 13, "width_of_hyperbolic_range_eV": 0.0, "absorption_of_a_small_sphere_in_water_um2_per_um3": {"400 to 700 nm": 9.4, "700 to 1350 nm": 2.9}, "mean_interband_ε2_from_800_to_2500_nm": 47}, "structure": {"cell": {"a": 3.159, "c": 22.021}, "sites": [["Mg", "4e", 0, 0, 0.2001], ["Mg", "4e", 0, 0, 0.4006], ["Hf", "2a", 0, 0, 0]], "relaxed_in": "r²SCAN", "starting_structure": "a calculated one from the Alexandria database"}, "ground_state": {"method": "r²SCAN", "program": "dft", "energy_above_hull_meV_per_atom": 56, "magnetic_order": "none"}, "notes_on_the_results": {"notes": ["The free electrons' plasma energy is 4.99 eV (5.6 across c and 3.5 along c). The plasmon is given for light polarised across c, where the crystal conducts best. With the transitions between bands, the lowest plasmon lies at 12.46 eV, where that polarisation's ε₁ rises through zero and ε₂, with the free electrons' part, is 0.20.", "Up to 8 eV, the mean ε₂ of the transitions between bands has a local peak of 60 at 1.2 eV. For light polarised across c, the ε₂ of the transitions between bands is already over 1 at 0.3 eV, the lowest energy that is looked at, so no onset is given. A clear window, in which it stays under 1 just above the plasmon, is looked for only where the plasmon lies under 5 eV.", "At 633 nm, by axis, ε is −5.7 + 26i across c and −20 + 31i along c. Depending on the polarisation, it reflects 62% across c and 73% along c, a contrast of 11 points.", "Between 0.5 and 5 eV, a small sphere of it in water absorbs with its most prominent peak at 1.92 eV, where its cross-section for each volume is 7.4 μm² per μm³ and ε is −7.1 + 24i for the polarisation that absorbs most. By 5 eV that cross-section has risen further, to 203. The sphere's plasmon needs ε₁ near −3.5 and a small ε₂.", "From 0.49 eV to 1.28 eV, ε₁ is negative for one polarisation and positive for another. But to count as hyperbolic it has to be larger in size than ε₂ in both, and no such range is 0.05 eV wide. Within that stretch it comes nearest at 0.72 eV, where ε is −24 + 37i across c and 32 + 54i along c."]}, "run_times": {"this_property": ["r²SCAN single point with independent-particle optics (5 atoms, 675 k-points, 71 bands, k·p interpolation between the k-points): 26 s on 4 vCPUs (AMD EPYC)."]}}